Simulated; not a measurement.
{"formula": "Cu5GeP", "space_group": "P4/mmm", "property": "Bader charges", "method": {"name": "r²SCAN, with Bader's analysis of the density", "program": "our DFT code", "known_error": "In our tests on over 100 crystals, our DFT code's and VASP's mean charges of an element differed by 0.01 e in the median, and by about 0.3 e at most, in perchlorates, where our DFT code's match a calculation with all the electrons."}, "notes": ["Sites are numbered by element in the order of the structure's list, and are given only where an element's atoms differ by 0.05 e or more.", "A Bader charge is not an oxidation state: in a salt it's usually smaller, and in an alloy it also counts how the atoms share the space.", "Our own script averages the atoms' charges, and gives any maximum of the density on a bond between two like atoms of a non-metal or metalloid to those atoms.", "Electrons between the atoms, as in an electride, count as an atom's unless the density has a maximum there."], "values": {"mean_charges_e": {"Cu": 0.17, "Ge": -0.2, "P": -0.66}, "charges_of_unlike_sites_e": {"Cu1": 0.13, "Cu2": 0.18}, "mean_basin_volumes_Å3": {"Cu": 11.8, "Ge": 15.9, "P": 15.4}}, "structure": {"cell": {"a": 3.868, "c": 6.021}, "sites": [["Cu", "1a", 0, 0, 0], ["Cu", "4i", 0, 0.5, 0.2812], ["Ge", "1c", 0.5, 0.5, 0], ["P", "1b", 0, 0, 0.5]], "relaxed_in": "r²SCAN", "starting_structure": "a calculated one from the Alexandria database"}, "ground_state": {"method": "r²SCAN", "program": "our DFT code", "energy_above_hull_meV_per_atom": 34, "magnetic_order": "none"}, "run_times": {"this_property": ["Our DFT code, r²SCAN single point with Bader charges (7 atoms, 968 k-points): 23 s on 4 vCPUs (AMD EPYC)."]}}